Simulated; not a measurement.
{"formula": "FeCl2", "space_group": "C2/m", "property": "the electronic and static permittivities, Born charges and optical vibrations at Γ", "method": {"name": "a repeat of the dielectric response, starting from the crystal as relaxed in r²SCAN+U+rVV10 (U = 2.5 eV on Fe)", "program": "VASP 6.6.1", "run_in": "PBEsol+U", "the_first_calculation_was_run_in": "PBEsol+U", "as_run": ["VASP calculated the response to a field by perturbation theory, and the vibrations at Γ from displacements in PBEsol+U, for the crystal as our DFT code relaxed it, in its magnetic order."], "by_quantity": ["birefringence: PBEsol+U, of the electrons alone, at long wavelengths, on the crystal relaxed again in that; in size", "electronic permittivity, static permittivity: PBEsol+U, on the crystal relaxed again in that", "refractive index: PBEsol+U, of the electrons alone, at long wavelengths, on the crystal relaxed again in that"], "the_first_calculation_in_general": "Perturbation theory gives the electronic permittivity and Born charges, without dispersion corrections. Where it can't take the ground state's functional, the crystal is relaxed in another. Harmonic vibrations give the ions' part. Against measurements, r²SCAN's electronic permittivity was typically 5% off (HSE06's 2%), at worst 31% high or 66% low, and the top frequency 3%. Across 120 crystals, r²SCAN's static permittivity was typically 4% off below 20, and 21% above. Our DFT code gives the electrons' response and force constants. A repeat uses VASP. Our own scripts take slopes where VASP gives only forces or Berry phases, impose symmetry and sum rules, find the modes, and apply Gonze and Lee's formulas.", "caveats": ["VASP's response to a field is on a fixed k-mesh, and unlike our DFT code's has no test of its own error."]}, "notes": ["VASP calculated the response to a field by perturbation theory, and the vibrations at Γ from displacements in PBEsol+U, for the crystal as our DFT code relaxed it, in its magnetic order.", "VASP's response to a field is on a fixed k-mesh, and unlike our DFT code's has no test of its own error."], "structure": {"cell": {"a": 6.283, "b": 3.543, "c": 6.211, "beta": 110.34}, "sites": [["Fe", "2a", 0, 0, 0], ["Cl", "4i", 0.2529, 0, 0.7629]], "relaxed_in": "r²SCAN+U+rVV10 (U = 2.5 eV on Fe)", "starting_structure": "a calculated one from the Materials Project"}, "values": {"electronic_permittivity": 3.43, "static_permittivity": 5.9, "refractive_index": 1.852, "birefringence": 0.302, "lowest_optical_vibration_at_Γ_in_cm⁻¹": 142, "highest_vibration_at_Γ_without_the_longitudinal_shift_in_cm⁻¹": 268, "highest_vibration_at_Γ_with_the_longitudinal_shift_in_cm⁻¹": 292}, "notes_on_the_results": {"notes": ["Electronic permittivity ε∞, with the ions held: 3.81 along b, and from 2.73 to 3.75 in the plane of a and c, with a mean of 3.43. Well below the gap and above the vibrations, the mean gives a refractive index of 1.852, and the birefringence is 0.302. Light that passes straight through the layers has indices of 1.937 and 1.953, which differ by 0.016.", "Born charges in e, as means over directions: Fe +2.01 (principal values +1.13, +2.32 and +2.58), Cl −1.00 (principal values −1.29, −1.16 and −0.57).", "Static permittivity, with the ions free and the cell held: 7.83 along b, and from 3.14 to 6.83 in the plane of a and c, with a mean of 5.94. Of the 2.50 that the ions add to the mean, 1.34 comes from the vibration at 194 cm⁻¹ (kinetic energy 56% Fe and 44% Cl) and 1.01 from that at 197 cm⁻¹ (56% Fe and 44% Cl). The polar vibrations' mean frequency, weighted by what each adds and taken over inverse squares, is 198 cm⁻¹.", "Optical vibrations at Γ, without the longitudinal shift, in cm⁻¹: 142, 153, 194*, 197*, 236, 268*. Those marked * are infrared-active. The lowest one's kinetic energy is 100% Cl, and the highest one's 56% Fe and 44% Cl. With the field that a long polar wave brings, the highest frequency in any direction is 292 cm⁻¹."]}, "run_times": {"this_calculation": ["VASP, PBEsol+U DFPT permittivity and Born charges with their ground state (6 atoms, 288 k-points, spin-polarised): 16 min on 16 vCPUs (AMD EPYC).", "VASP, PBEsol+U forces in one displaced cell for Γ phonons, 6 runs (6 atoms, 120 k-points, spin-polarised): 91 s to 4.5 min each on 16 vCPUs, summing to 15 min.", "Together these used 8.3 vCPU-hours."]}}